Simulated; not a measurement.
{"series": "Core levels after adsorption of compounds of Co on bare NiSi(010), in the setting Pnma, whose b is the shortest axis", "what_changes": "the ligands", "about": "These values are gathered from the members' own records, and the series may have further members that aren't given here. A pair of members is compared in the methods that have both. The methods disagree on it if two put it in opposite orders, each by more than any stated margin, and it's otherwise too close to tell if one is within that margin. Signs are counted likewise. A percentage is null where the mean size is within the margin. Agreement between methods doesn't show that they're right.", "quantities": [{"quantity": "Co 2p3/2 binding energy from the Fermi level, in eV", "methods_and_checks": ["Plane-wave PAW DFT in VASP 6.6.1, as the difference of total energies with and without a core hole, corrected on a surface for the hole's periodic images. Each functional takes the same structure, which r²SCAN+rVV10 in our DFT code relaxed, mostly from a learned potential's proposal. Each element's binding energies are tied to one measured line, so the functionals' agreement on their size shows little, and it's their changes between members that test them. The runs have a frozen core, and on our test molecules r²SCAN's 2p shifts of Al, Si, P and S were on average 6 to 7% larger than all-electron PySCF's, by up to 0.6 eV, and some metals' were off by as large a share or more. A small shift whose initial- and final-state parts nearly cancel can be off by a larger one. A member with unlike atoms of an element gives the sort that its note names. Unless the quantity names an element, that atom can be of another element from one member to the next, as the one that binds comes first. Outside metals each face has its own zero, its vacuum level, so a change of binding energy between faces includes that of their potentials, and spectra wouldn't show it as it stands. Members can differ in their site and coverage, and their own records have the known errors."], "members": [{"member": "Co(CO)3(NO)", "note": "2p3/2 of Co in Co(CO)3(NO), bonded to 3 C and N, and to Si and Ni of the surface; its own record has a doubt; its sort is unchecked against measurements", "r²SCAN": 779.71, "RPBE": 779.72, "PBEsol": 779.72}, {"member": "CoCp(CO)2", "note": "2p3/2 of Co in CoCp(CO)2, bonded to 3 C, and to 2 Si and 2 Ni of the surface; its own record has a doubt; its sort is unchecked against measurements", "r²SCAN": 779.0, "RPBE": 779.02, "PBEsol": 779.01}, {"member": "CoCp2", "note": "2p3/2 of Co in CoCp2, bonded to H and 6 C, and to 2 Si of the surface; its own record has a doubt; its sort is unchecked against measurements", "r²SCAN": 778.68, "RPBE": 778.67, "PBEsol": 778.68}], "agreement": {"margin": 0.1, "all methods": {"on_each_member's_sign": {"agree": 3, "disagree": 0}, "on_each_pair's_order": {"agree": 3, "disagree": 0}}, "RPBE against r²SCAN": {"on_each_member's_sign": {"agree": 3, "disagree": 0}, "on_each_pair's_order": {"agree": 3, "disagree": 0}, "mean_difference": 0.00667, "mean_absolute_difference_as_percent_of_the_mean_size": 0.0, "mean_absolute_difference_in_changes_between_members_as_percent_of_their_mean_size": 2.9}, "PBEsol against r²SCAN": {"on_each_member's_sign": {"agree": 3, "disagree": 0}, "on_each_pair's_order": {"agree": 3, "disagree": 0}, "mean_difference": 0.00667, "mean_absolute_difference_as_percent_of_the_mean_size": 0.0, "mean_absolute_difference_in_changes_between_members_as_percent_of_their_mean_size": 1.0}}}, {"quantity": "shift of the named atom's line from the free molecule's, in eV", "methods_and_checks": ["Plane-wave PAW DFT in VASP 6.6.1, as the difference of total energies with and without a core hole, corrected on a surface for the hole's periodic images. Each functional takes the same structure, which r²SCAN+rVV10 in our DFT code relaxed, mostly from a learned potential's proposal. Each element's binding energies are tied to one measured line, so the functionals' agreement on their size shows little, and it's their changes between members that test them. The runs have a frozen core, and on our test molecules r²SCAN's 2p shifts of Al, Si, P and S were on average 6 to 7% larger than all-electron PySCF's, by up to 0.6 eV, and some metals' were off by as large a share or more. A small shift whose initial- and final-state parts nearly cancel can be off by a larger one. A member with unlike atoms of an element gives the sort that its note names. Unless the quantity names an element, that atom can be of another element from one member to the next, as the one that binds comes first. Outside metals each face has its own zero, its vacuum level, so a change of binding energy between faces includes that of their potentials, and spectra wouldn't show it as it stands. Members can differ in their site and coverage, and their own records have the known errors."], "members": [{"member": "Co(CO)3(NO)", "note": "2p3/2 of Co in Co(CO)3(NO), bonded to 3 C and N, and to Si and Ni of the surface; counted from free Co(CO)3(NO)'s Co bonded to N and 3 C; its own record has a doubt; its sort is unchecked against measurements", "r²SCAN": -3.34, "RPBE": -3.32, "PBEsol": -3.24}, {"member": "CoCp(CO)2", "note": "2p3/2 of Co in CoCp(CO)2, bonded to 3 C, and to 2 Si and 2 Ni of the surface; counted from free CoCp(CO)2's Co bonded to 7 C; its own record has a doubt; its sort is unchecked against measurements", "r²SCAN": -2.76, "RPBE": -2.78, "PBEsol": -2.68}], "agreement": {"margin": 0.1, "all methods": {"on_each_member's_sign": {"agree": 2, "disagree": 0}, "on_each_pair's_order": {"agree": 1, "disagree": 0}}, "RPBE against r²SCAN": {"on_each_member's_sign": {"agree": 2, "disagree": 0}, "on_each_pair's_order": {"agree": 1, "disagree": 0}, "mean_difference": 0.0, "mean_absolute_difference_as_percent_of_the_mean_size": 0.7, "mean_absolute_difference_in_changes_between_members_as_percent_of_their_mean_size": 6.9}, "PBEsol against r²SCAN": {"on_each_member's_sign": {"agree": 2, "disagree": 0}, "on_each_pair's_order": {"agree": 1, "disagree": 0}, "mean_difference": 0.09, "mean_absolute_difference_as_percent_of_the_mean_size": 3.0, "mean_absolute_difference_in_changes_between_members_as_percent_of_their_mean_size": 3.4}}}, {"quantity": "O 1s binding energy from the Fermi level, in eV", "methods_and_checks": ["Plane-wave PAW DFT in VASP 6.6.1, as the difference of total energies with and without a core hole, corrected on a surface for the hole's periodic images. Each functional takes the same structure, which r²SCAN+rVV10 in our DFT code relaxed, mostly from a learned potential's proposal. Each element's binding energies are tied to one measured line, so the functionals' agreement on their size shows little, and it's their changes between members that test them. The runs have a frozen core, and on our test molecules r²SCAN's 2p shifts of Al, Si, P and S were on average 6 to 7% larger than all-electron PySCF's, by up to 0.6 eV, and some metals' were off by as large a share or more. A small shift whose initial- and final-state parts nearly cancel can be off by a larger one. A member with unlike atoms of an element gives the sort that its note names. Unless the quantity names an element, that atom can be of another element from one member to the next, as the one that binds comes first. Outside metals each face has its own zero, its vacuum level, so a change of binding energy between faces includes that of their potentials, and spectra wouldn't show it as it stands. Members can differ in their site and coverage, and their own records have the known errors."], "members": [{"member": "Co(CO)3(NO)", "note": "1s of O in Co(CO)3(NO), bonded to N, and to Si of the surface; its own record has a doubt; its sort is unchecked against measurements", "r²SCAN": 531.11, "RPBE": 531.08, "PBEsol": 531.25}, {"member": "CoCp(CO)2", "note": "1s of O in CoCp(CO)2, bonded to C; its own record has a doubt; its sort is unchecked against measurements", "r²SCAN": 531.77, "RPBE": 531.74, "PBEsol": 531.83}], "agreement": {"margin": 0.1, "all methods": {"on_each_member's_sign": {"agree": 2, "disagree": 0}, "on_each_pair's_order": {"agree": 1, "disagree": 0}}, "RPBE against r²SCAN": {"on_each_member's_sign": {"agree": 2, "disagree": 0}, "on_each_pair's_order": {"agree": 1, "disagree": 0}, "mean_difference": -0.03, "mean_absolute_difference_as_percent_of_the_mean_size": 0.0, "mean_absolute_difference_in_changes_between_members_as_percent_of_their_mean_size": 0.0}, "PBEsol against r²SCAN": {"on_each_member's_sign": {"agree": 2, "disagree": 0}, "on_each_pair's_order": {"agree": 1, "disagree": 0}, "mean_difference": 0.1, "mean_absolute_difference_as_percent_of_the_mean_size": 0.0, "mean_absolute_difference_in_changes_between_members_as_percent_of_their_mean_size": 12.1}}}, {"quantity": "C 1s binding energy from the Fermi level, in eV", "methods_and_checks": ["Plane-wave PAW DFT in VASP 6.6.1, as the difference of total energies with and without a core hole, corrected on a surface for the hole's periodic images. Each functional takes the same structure, which r²SCAN+rVV10 in our DFT code relaxed, mostly from a learned potential's proposal. Each element's binding energies are tied to one measured line, so the functionals' agreement on their size shows little, and it's their changes between members that test them. The runs have a frozen core, and on our test molecules r²SCAN's 2p shifts of Al, Si, P and S were on average 6 to 7% larger than all-electron PySCF's, by up to 0.6 eV, and some metals' were off by as large a share or more. A small shift whose initial- and final-state parts nearly cancel can be off by a larger one. A member with unlike atoms of an element gives the sort that its note names. Unless the quantity names an element, that atom can be of another element from one member to the next, as the one that binds comes first. Outside metals each face has its own zero, its vacuum level, so a change of binding energy between faces includes that of their potentials, and spectra wouldn't show it as it stands. Members can differ in their site and coverage, and their own records have the known errors."], "members": [{"member": "Co(CO)3(NO)", "note": "1s of C in Co(CO)3(NO), bonded to O and Co, and to Ni of the surface; its own record has a doubt; its sort is unchecked against measurements", "r²SCAN": 285.9, "RPBE": 285.8, "PBEsol": 286.03}, {"member": "CoCp(CO)2", "note": "1s of C in CoCp(CO)2, bonded to H and 2 C, and to Si of the surface; its own record has a doubt; its sort is unchecked against measurements", "r²SCAN": 283.8, "RPBE": 283.87, "PBEsol": 283.98}, {"member": "CoCp2", "note": "1s of C in CoCp2, bonded to H, 2 C and Co, and to Ni of the surface; its own record has a doubt; its sort is unchecked against measurements", "r²SCAN": 284.62, "RPBE": 284.62, "PBEsol": 284.75}], "agreement": {"margin": 0.1, "all methods": {"on_each_member's_sign": {"agree": 3, "disagree": 0}, "on_each_pair's_order": {"agree": 3, "disagree": 0}}, "RPBE against r²SCAN": {"on_each_member's_sign": {"agree": 3, "disagree": 0}, "on_each_pair's_order": {"agree": 3, "disagree": 0}, "mean_difference": -0.01, "mean_absolute_difference_as_percent_of_the_mean_size": 0.0, "mean_absolute_difference_in_changes_between_members_as_percent_of_their_mean_size": 8.1}, "PBEsol against r²SCAN": {"on_each_member's_sign": {"agree": 3, "disagree": 0}, "on_each_pair's_order": {"agree": 3, "disagree": 0}, "mean_difference": 0.147, "mean_absolute_difference_as_percent_of_the_mean_size": 0.1, "mean_absolute_difference_in_changes_between_members_as_percent_of_their_mean_size": 2.4}}}, {"quantity": "shift from the substrate's own line, of a surface atom that the species has changed, in eV", "methods_and_checks": ["Plane-wave PAW DFT in VASP 6.6.1, as the difference of total energies with and without a core hole, corrected on a surface for the hole's periodic images. Each functional takes the same structure, which r²SCAN+rVV10 in our DFT code relaxed, mostly from a learned potential's proposal. Each element's binding energies are tied to one measured line, so the functionals' agreement on their size shows little, and it's their changes between members that test them. The runs have a frozen core, and on our test molecules r²SCAN's 2p shifts of Al, Si, P and S were on average 6 to 7% larger than all-electron PySCF's, by up to 0.6 eV, and some metals' were off by as large a share or more. A small shift whose initial- and final-state parts nearly cancel can be off by a larger one. A member with unlike atoms of an element gives the sort that its note names. Unless the quantity names an element, that atom can be of another element from one member to the next, as the one that binds comes first. Outside metals each face has its own zero, its vacuum level, so a change of binding energy between faces includes that of their potentials, and spectra wouldn't show it as it stands. Members can differ in their site and coverage, and their own records have the known errors."], "members": [{"member": "Co(CO)3(NO)", "note": "2p3/2 of surface Ni bonded to 4 Si, and to C of the species; its own record has a doubt; its sort is unchecked against measurements", "r²SCAN": -0.47, "RPBE": -0.44, "PBEsol": -0.42}, {"member": "CoCp(CO)2", "note": "2p3/2 of surface Ni bonded to 4 Si, and to C and Co of the species; its own record has a doubt; its sort is unchecked against measurements", "r²SCAN": -0.69, "RPBE": -0.66, "PBEsol": -0.64}, {"member": "CoCp2", "note": "2p3/2 of surface Ni bonded to 4 Si, and to 2 C of the species; its own record has a doubt; its sort is unchecked against measurements", "r²SCAN": -0.77, "RPBE": -0.74, "PBEsol": -0.72}], "agreement": {"margin": 0.1, "all methods": {"on_each_member's_sign": {"agree": 3, "disagree": 0}, "on_each_pair's_order": {"agree": 2, "disagree": 0, "too_close_to_tell": 1}}, "RPBE against r²SCAN": {"on_each_member's_sign": {"agree": 3, "disagree": 0}, "on_each_pair's_order": {"agree": 2, "disagree": 0, "too_close_to_tell": 1}, "mean_difference": 0.03, "mean_absolute_difference_as_percent_of_the_mean_size": 4.7, "mean_absolute_difference_in_changes_between_members_as_percent_of_their_mean_size": 0.0}, "PBEsol against r²SCAN": {"on_each_member's_sign": {"agree": 3, "disagree": 0}, "on_each_pair's_order": {"agree": 2, "disagree": 0, "too_close_to_tell": 1}, "mean_difference": 0.05, "mean_absolute_difference_as_percent_of_the_mean_size": 7.8, "mean_absolute_difference_in_changes_between_members_as_percent_of_their_mean_size": 0.0}}}]}